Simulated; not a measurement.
{"formula": "Ag6SnF12", "space_group": "R-3", "property": "Bader charges", "method": {"name": "r²SCAN, with Bader's analysis of the density", "program": "our DFT code", "known_error": "In our tests on over 100 crystals, our DFT code's and VASP's mean charges of an element differed by 0.01 e in the median, and by about 0.3 e at most, in perchlorates, where our DFT code's match a calculation with all the electrons."}, "notes": ["Sites are numbered by element in the order of the structure's list, and are given only where an element's atoms differ by 0.05 e or more.", "A Bader charge is not an oxidation state: in a salt it's usually smaller, and in an alloy it also counts how the atoms share the space.", "Our own script averages the atoms' charges, and gives any maximum of the density on a bond between two like atoms of a non-metal or metalloid to those atoms.", "Electrons between the atoms, as in an electride, count as an atom's unless the density has a maximum there.", "The values leave out spin–orbit coupling.", "The remaining notes are on the crystal's structure and ground state.", "Without a U, r²SCAN can turn an insulating oxide or halide with moments into a metal.", "r²SCAN can give a metal moments that are too large, or that the real one lacks, and can choose the wrong order."], "structure": {"cell": {"a": 10.101, "c": 9.754}, "sites": [["Ag", "18f", 0.0389, 0.2474, 0.6463], ["Sn", "3a", 0, 0, 0], ["F", "18f", 0.0194, 0.2312, 0.3974], ["F", "18f", 0.0547, 0.1826, 0.8866]], "relaxed_in": "r²SCAN", "starting_structure": "a calculated one from the Open Quantum Materials Database"}, "values": {"mean_charges_e": {"Ag": 0.98, "Sn": 2.82, "F": -0.72}, "charges_of_unlike_sites_e": {"F1": -0.7, "F2": -0.75}, "mean_basin_volumes_Å3": {"Ag": 18.4, "Sn": 9.3, "F": 14.0}}, "ground_state": {"method": "r²SCAN", "program": "our DFT code", "energy_above_hull_meV_per_atom": 5, "magnetic_order": "ferromagnetic"}, "notes_on_the_results": {"notes": ["The remaining notes are on the crystal's structure and ground state.", "The ground state's Fermi level lies about 0.3 eV below a gap of about 1.3 eV, with 2 holes between them for every 19 atoms."]}, "run_times": {"this_property": ["Our DFT code, r²SCAN single point with Bader charges (19 atoms, 324 k-points, spin-polarised): 55 s on 16 vCPUs (AMD EPYC)."]}}